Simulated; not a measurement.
{"material": "amorphous Tb₀.₇B₀.₃O₁.₅ on GaN", "family": "amorphous insulators on GaN and silicon carbide", "design": {"channel": "GaN", "host": "Tb", "guest": "B", "share": 0.3, "nitrogen": 0}, "what": "one periodic stack of amorphous Tb₀.₇B₀.₃O₁.₅ and GaN(0001), with two interfaces", "formula": "Ga120Tb31B13H18N120O75", "method": "Quenched from the melt with the learned potential PET-MAD, and partly relaxed in r²SCAN (our DFT code) with the channel's inner planes held. The barriers use this stack's line-up, HSE06 edges for the channel, and dielectric-dependent PBE0 edges for the vibrating glass. The channel is two mirrored halves, whose backs are capped with hydrogen and face each other across a gap.", "check_against_measurements": {"summary": "Barriers for holes were compared with 18 photoemission values from three groups, mostly of simple oxides on GaN. A change of insulator within one group's values was 0.63 eV off, against 1.03 eV for predicting no change, but among the metal oxides alone it was hardly better than predicting no change. Barriers for electrons failed the same check (1.6 eV off, no better than no change), and oxynitrides, the interface's own dipole and the other properties are unchecked.", "properties": {"barrier for holes": {"bar": "missed, with an error in a change of 0.63 eV, where 0.5 was allowed and predicting no change gives 1.03", "least_change_taken_as_resolved": "0.65 eV"}}, "failed": {"barrier for electrons": "an error in a change of 1.63 eV, against a bar of 0.50 and 1.60 for predicting no change"}}, "known_limit": "Against 12 measured cases on GaN and SiC, ten of this method's conduction edges were within about 0.8 eV, as often high as low. MgO's was about 3 eV too low, and that of an oxide of Al and Ti 1.5 eV too high. So a change in the barrier for electrons between insulators was no better than predicting none. Where our DFT code holds a lanthanide's 4f shell in the core, it uses pslibrary's PAW files with an added f projector. That projector was set by agreement with VASP, so a repeat in VASP isn't wholly independent.", "caveats": ["The learned potential treated Tb as Y. DFT has Tb with its 4f shell in the core, so the edges leave out any 4f levels.", "By our own rule, a cell is partly crystallised if its cations' strongest Bragg peak is over half a perfect crystal's. Glassy ones have 0.15 to 0.4 of it, and some lie between.", "The hybrid's gaps of these glasses can miss those of real films by about 2 eV either way. Silica's is 9.9 eV against a measured 8.9 (Afanas'ev and Stesmans, 2000), and MgO's barriers on GaN are 2.3 eV for holes and 0.1 for electrons, against a measured 1.2 and 2.8 (Supardan and colleagues, 2019)."], "quench_ps": 13.8, "partly_crystallised": false, "strongest_bragg_peak_of_the_cations": 0.164, "barriers_ev": {"electrons": 1.853, "holes": 1.33}, "r2scan_gap_at_one_k_point_ev": 2.108, "largest_force_left_ev_angstrom": 0.122, "structure_from_learned_potential": {"lattice_angstrom": [[9.567, 5.524, 0.0], [-9.567, 5.524, 0.0], [0.0, 0.0, 45.482]], "sites_fractional": [["Ga", 0.998, 0.5068, 0.6182], ["Ga", 0.1768, 0.8348, 0.6165], ["Ga", 0.0011, 0.998, 0.6186], ["Ga", 0.1728, 0.3284, 0.616], ["Ga", 0.3332, 0.6612, 0.6183], ["Ga", 0.3316, 0.1656, 0.6142], ["Ga", 0.5033, 0.4977, 0.6171], ["Ga", 0.6714, 0.8326, 0.6158], ["Ga", 0.5063, 0.0134, 0.6134], ["Ga", 0.6655, 0.3382, 0.6156], ["Ga", 0.8334, 0.6686, 0.6161], ["Ga", 0.8383, 0.1705, 0.6175], ["N", 0.1706, 0.6647, 0.6032], ["N", 0.3357, 0.0031, 0.6005], ["N", 0.1624, 0.1616, 0.6013], ["N", 0.3373, 0.4997, 0.6037], ["N", 0.5006, 0.8344, 0.6051], ["N", 0.4982, 0.3318, 0.6015], ["N", 0.6655, 0.6646, 0.6017], ["N", 0.8363, 0.0024, 0.6032], ["N", 0.6776, 0.1776, 0.6015], ["N", 0.8329, 0.5031, 0.6022], ["N", 0.0048, 0.8327, 0.6036], ["N", 0.0076, 0.3395, 0.6046], ["Ga", 0.167, 0.666, 0.5601], ["Ga", 0.3329, 0.0003, 0.5586], ["Ga", 0.1654, 0.1655, 0.5592], ["Ga", 0.3341, 0.5001, 0.5601], ["Ga", 0.4997, 0.8328, 0.5604], ["Ga", 0.4999, 0.3332, 0.5592], ["Ga", 0.6664, 0.6659, 0.5594], ["Ga", 0.8345, 0.001, 0.5601], ["Ga", 0.6691, 0.169, 0.5591], ["Ga", 0.8336, 0.5006, 0.5596], ["Ga", 0.0009, 0.8337, 0.5604], ["Ga", 0.001, 0.3345, 0.5607], ["N", 0.0, 0.5, 0.5457], ["N", 0.1667, 0.8333, 0.5457], ["N", 0.0, 0.0, 0.5457], ["N", 0.1667, 0.3333, 0.5457], ["N", 0.3333, 0.6667, 0.5457], ["N", 0.3333, 0.1667, 0.5457], ["N", 0.5, 0.5, 0.5457], ["N", 0.6667, 0.8333, 0.5457], ["N", 0.5, 0.0, 0.5457], ["N", 0.6667, 0.3333, 0.5457], ["N", 0.8333, 0.6667, 0.5457], ["N", 0.8333, 0.1667, 0.5457], ["Ga", 0.0, 0.5, 0.5027], ["Ga", 0.1667, 0.8333, 0.5027], ["Ga", 0.0, 0.0, 0.5027], ["Ga", 0.1667, 0.3333, 0.5027], ["Ga", 0.3333, 0.6667, 0.5027], ["Ga", 0.3333, 0.1667, 0.5027], ["Ga", 0.5, 0.5, 0.5027], ["Ga", 0.6667, 0.8333, 0.5027], ["Ga", 0.5, 0.0, 0.5027], ["Ga", 0.6667, 0.3333, 0.5027], ["Ga", 0.8333, 0.6667, 0.5027], ["Ga", 0.8333, 0.1667, 0.5027], ["N", 0.1667, 0.6667, 0.4886], ["N", 0.3333, 1.0, 0.4886], ["N", 0.1667, 0.1667, 0.4886], ["N", 0.3333, 0.5, 0.4886], ["N", 0.5, 0.8333, 0.4886], ["N", 0.5, 0.3333, 0.4886], ["N", 0.6667, 0.6667, 0.4886], ["N", 0.8333, 1.0, 0.4886], ["N", 0.6667, 0.1667, 0.4886], ["N", 0.8333, 0.5, 0.4886], ["N", 0.0, 0.8333, 0.4886], ["N", 1.0, 0.3333, 0.4886], ["Ga", 0.1667, 0.6667, 0.4456], ["Ga", 0.3333, 1.0, 0.4456], ["Ga", 0.1667, 0.1667, 0.4456], ["Ga", 0.3333, 0.5, 0.4456], ["Ga", 0.5, 0.8333, 0.4456], ["Ga", 0.5, 0.3333, 0.4456], ["Ga", 0.6667, 0.6667, 0.4456], ["Ga", 0.8333, 1.0, 0.4456], ["Ga", 0.6667, 0.1667, 0.4456], ["Ga", 0.8333, 0.5, 0.4456], ["Ga", 0.0, 0.8333, 0.4456], ["Ga", 1.0, 0.3333, 0.4456], ["N", 0.0, 0.5, 0.4315], ["N", 0.1667, 0.8333, 0.4315], ["N", 0.0, 0.0, 0.4315], ["N", 0.1667, 0.3333, 0.4315], ["N", 0.3333, 0.6667, 0.4315], ["N", 0.3333, 0.1667, 0.4315], ["N", 0.5, 0.5, 0.4315], ["N", 0.6667, 0.8333, 0.4315], ["N", 0.5, 0.0, 0.4315], ["N", 0.6667, 0.3333, 0.4315], ["N", 0.8333, 0.6667, 0.4315], ["N", 0.8333, 0.1667, 0.4315], ["Ga", 0.0, 0.5, 0.3885], ["Ga", 0.1667, 0.8333, 0.3885], ["Ga", 0.0, 0.0, 0.3885], ["Ga", 0.1667, 0.3333, 0.3885], ["Ga", 0.3333, 0.6667, 0.3885], ["Ga", 0.3333, 0.1667, 0.3885], ["Ga", 0.5, 0.5, 0.3885], ["Ga", 0.6667, 0.8333, 0.3885], ["Ga", 0.5, 0.0, 0.3885], ["Ga", 0.6667, 0.3333, 0.3885], ["Ga", 0.8333, 0.6667, 0.3885], ["Ga", 0.8333, 0.1667, 0.3885], ["N", 0.1667, 0.6667, 0.3744], ["N", 0.3333, 1.0, 0.3744], ["N", 0.1667, 0.1667, 0.3744], ["N", 0.3333, 0.5, 0.3744], ["N", 0.5, 0.8333, 0.3744], ["N", 0.5, 0.3333, 0.3744], ["N", 0.6667, 0.6667, 0.3744], ["N", 0.8333, 1.0, 0.3744], ["N", 0.6667, 0.1667, 0.3744], ["N", 0.8333, 0.5, 0.3744], ["N", 0.0, 0.8333, 0.3744], ["N", 1.0, 0.3333, 0.3744], ["H", 0.3333, 1.0, 0.352], ["H", 0.1667, 0.1667, 0.352], ["H", 0.3333, 0.5, 0.352], ["H", 0.5, 0.8333, 0.352], ["H", 0.6667, 0.6667, 0.352], ["H", 0.6667, 0.1667, 0.352], ["H", 0.8333, 0.5, 0.352], ["H", 0.0, 0.8333, 0.352], ["H", 1.0, 0.3333, 0.352], ["Ga", 0.0021, 0.5002, 0.9986], ["Ga", 0.1684, 0.8367, 0.9992], ["Ga", 0.9944, 0.9898, 0.9989], ["Ga", 0.1653, 0.3304, 0.9993], ["Ga", 0.3332, 0.6677, 0.0021], ["Ga", 0.3409, 0.1799, 0.0011], ["Ga", 0.499, 0.5029, 0.0047], ["Ga", 0.6678, 0.8352, 0.0012], ["Ga", 0.5019, 0.0028, 0.9972], ["Ga", 0.675, 0.3322, 0.999], ["Ga", 0.8307, 0.6615, 0.9979], ["Ga", 0.8383, 0.1676, 0.9982], ["N", 0.1683, 0.6696, 0.0137], ["N", 0.3364, 0.0056, 0.0128], ["N", 0.1637, 0.1622, 0.0134], ["N", 0.3288, 0.4981, 0.0155], ["N", 0.5002, 0.8366, 0.0138], ["N", 0.5109, 0.3409, 0.0152], ["N", 0.6706, 0.6698, 0.0149], ["N", 0.8333, 1.0, 0.014], ["N", 0.6691, 0.1643, 0.0133], ["N", 0.8369, 0.5003, 0.0136], ["N", 0.9979, 0.8269, 0.0137], ["N", 0.0008, 0.3344, 0.0138], ["Ga", 0.1661, 0.6669, 0.0568], ["Ga", 0.3341, 0.0004, 0.0562], ["Ga", 0.1657, 0.1657, 0.0565], ["Ga", 0.3316, 0.4992, 0.058], ["Ga", 0.5004, 0.8348, 0.057], ["Ga", 0.5022, 0.3339, 0.0577], ["Ga", 0.6688, 0.668, 0.0575], ["Ga", 0.8338, 0.0007, 0.0568], ["Ga", 0.6671, 0.1661, 0.0562], ["Ga", 0.8339, 0.5002, 0.0564], ["Ga", 0.9995, 0.8323, 0.0565], ["Ga", 0.9997, 0.3335, 0.0565], ["N", 0.0, 0.5, 0.0712], ["N", 0.1667, 0.8333, 0.0712], ["N", 0.0, 0.0, 0.0712], ["N", 0.1667, 0.3333, 0.0712], ["N", 0.3333, 0.6667, 0.0712], ["N", 0.3333, 0.1667, 0.0712], ["N", 0.5, 0.5, 0.0712], ["N", 0.6667, 0.8333, 0.0712], ["N", 0.5, 0.0, 0.0712], ["N", 0.6667, 0.3333, 0.0712], ["N", 0.8333, 0.6667, 0.0712], ["N", 0.8333, 0.1667, 0.0712], ["Ga", 0.0, 0.5, 0.1142], ["Ga", 0.1667, 0.8333, 0.1142], ["Ga", 0.0, 0.0, 0.1142], ["Ga", 0.1667, 0.3333, 0.1142], ["Ga", 0.3333, 0.6667, 0.1142], ["Ga", 0.3333, 0.1667, 0.1142], ["Ga", 0.5, 0.5, 0.1142], ["Ga", 0.6667, 0.8333, 0.1142], ["Ga", 0.5, 0.0, 0.1142], ["Ga", 0.6667, 0.3333, 0.1142], ["Ga", 0.8333, 0.6667, 0.1142], ["Ga", 0.8333, 0.1667, 0.1142], ["N", 0.1667, 0.6667, 0.1283], ["N", 0.3333, 1.0, 0.1283], ["N", 0.1667, 0.1667, 0.1283], ["N", 0.3333, 0.5, 0.1283], ["N", 0.5, 0.8333, 0.1283], ["N", 0.5, 0.3333, 0.1283], ["N", 0.6667, 0.6667, 0.1283], ["N", 0.8333, 1.0, 0.1283], ["N", 0.6667, 0.1667, 0.1283], ["N", 0.8333, 0.5, 0.1283], ["N", 0.0, 0.8333, 0.1283], ["N", 1.0, 0.3333, 0.1283], ["Ga", 0.1667, 0.6667, 0.1713], ["Ga", 0.3333, 1.0, 0.1713], ["Ga", 0.1667, 0.1667, 0.1713], ["Ga", 0.3333, 0.5, 0.1713], ["Ga", 0.5, 0.8333, 0.1713], ["Ga", 0.5, 0.3333, 0.1713], ["Ga", 0.6667, 0.6667, 0.1713], ["Ga", 0.8333, 1.0, 0.1713], ["Ga", 0.6667, 0.1667, 0.1713], ["Ga", 0.8333, 0.5, 0.1713], ["Ga", 0.0, 0.8333, 0.1713], ["Ga", 1.0, 0.3333, 0.1713], ["N", 0.0, 0.5, 0.1854], ["N", 0.1667, 0.8333, 0.1854], ["N", 0.0, 0.0, 0.1854], ["N", 0.1667, 0.3333, 0.1854], ["N", 0.3333, 0.6667, 0.1854], ["N", 0.3333, 0.1667, 0.1854], ["N", 0.5, 0.5, 0.1854], ["N", 0.6667, 0.8333, 0.1854], ["N", 0.5, 0.0, 0.1854], ["N", 0.6667, 0.3333, 0.1854], ["N", 0.8333, 0.6667, 0.1854], ["N", 0.8333, 0.1667, 0.1854], ["Ga", 0.0, 0.5, 0.2284], ["Ga", 0.1667, 0.8333, 0.2284], ["Ga", 0.0, 0.0, 0.2284], ["Ga", 0.1667, 0.3333, 0.2284], ["Ga", 0.3333, 0.6667, 0.2284], ["Ga", 0.3333, 0.1667, 0.2284], ["Ga", 0.5, 0.5, 0.2284], ["Ga", 0.6667, 0.8333, 0.2284], ["Ga", 0.5, 0.0, 0.2284], ["Ga", 0.6667, 0.3333, 0.2284], ["Ga", 0.8333, 0.6667, 0.2284], ["Ga", 0.8333, 0.1667, 0.2284], ["N", 0.1667, 0.6667, 0.2425], ["N", 0.3333, 1.0, 0.2425], ["N", 0.1667, 0.1667, 0.2425], ["N", 0.3333, 0.5, 0.2425], ["N", 0.5, 0.8333, 0.2425], ["N", 0.5, 0.3333, 0.2425], ["N", 0.6667, 0.6667, 0.2425], ["N", 0.8333, 1.0, 0.2425], ["N", 0.6667, 0.1667, 0.2425], ["N", 0.8333, 0.5, 0.2425], ["N", 0.0, 0.8333, 0.2425], ["N", 1.0, 0.3333, 0.2425], ["H", 0.3333, 1.0, 0.2649], ["H", 0.1667, 0.1667, 0.2649], ["H", 0.3333, 0.5, 0.2649], ["H", 0.5, 0.8333, 0.2649], ["H", 0.6667, 0.6667, 0.2649], ["H", 0.6667, 0.1667, 0.2649], ["H", 0.8333, 0.5, 0.2649], ["H", 0.0, 0.8333, 0.2649], ["H", 1.0, 0.3333, 0.2649], ["Tb", 0.479, 0.754, 0.8073], ["B", 0.1525, 0.3855, 0.8801], ["O", 0.1082, 0.0197, 0.7882], ["O", 0.3472, 0.9677, 0.7096], ["O", 0.1933, 0.3104, 0.6572], ["O", 0.4307, 0.5167, 0.8186], ["Tb", 0.9306, 0.2851, 0.7497], ["O", 0.8082, 0.6342, 0.9569], ["O", 0.1275, 0.7874, 0.7607], ["O", 0.683, 0.1232, 0.8816], ["O", 0.0616, 0.9302, 0.7309], ["O", 0.5166, 0.2334, 0.911], ["Tb", 0.0572, 0.1577, 0.816], ["Tb", 0.1833, 0.5016, 0.9332], ["Tb", 0.687, 0.1582, 0.9314], ["O", 0.2859, 0.4669, 0.8897], ["O", 0.4014, 0.1076, 0.8672], ["O", 0.2445, 0.6981, 0.8049], ["B", 0.4186, 0.069, 0.7298], ["B", 0.3802, 0.4647, 0.79], ["O", 0.0295, 0.5244, 0.9585], ["Tb", 0.6224, 0.9439, 0.7435], ["O", 0.8941, 0.2377, 0.8366], ["Tb", 0.5908, 0.2695, 0.7681], ["O", 0.4858, 0.1619, 0.8077], ["O", 0.3794, 0.555, 0.7693], ["Tb", 0.7854, 0.7918, 0.9281], ["Tb", 0.8733, 0.7476, 0.8483], ["B", 0.5869, 0.4305, 0.6716], ["O", 0.2324, 0.8533, 0.6547], ["Tb", 0.6834, 0.2052, 0.684], ["O", 0.9635, 0.9744, 0.8492], ["B", 0.7364, 0.0523, 0.7999], ["O", 0.4469, 0.7195, 0.7102], ["O", 0.6079, 0.5962, 0.9075], ["O", 0.8615, 0.371, 0.7085], ["O", 0.4184, 0.7394, 0.8545], ["O", 0.2266, 0.5257, 0.7055], ["O", 0.6322, 0.9995, 0.8213], ["Tb", 0.0086, 0.5997, 0.7947], ["O", 0.6192, 0.7862, 0.9602], ["O", 0.9329, 0.7603, 0.8947], ["O", 0.5829, 0.3414, 0.863], ["O", 0.8404, 0.9973, 0.739], ["B", 0.3418, 0.6222, 0.6917], ["O", 0.801, 0.4446, 0.7763], ["O", 0.1284, 0.8248, 0.8376], ["O", 0.8353, 0.6596, 0.7999], ["O", 0.1571, 0.3256, 0.9592], ["O", 0.8315, 0.009, 0.8011], ["Tb", 0.494, 0.603, 0.8696], ["B", 0.9857, 0.3746, 0.8426], ["O", 0.8478, 0.1617, 0.958], ["Tb", 0.5778, 0.426, 0.9393], ["O", 0.8518, 0.1852, 0.6581], ["O", 0.6855, 0.7643, 0.8489], ["B", 0.4971, 0.226, 0.8814], ["Tb", 0.1769, 0.1697, 0.7479], ["Tb", 0.8767, 0.8675, 0.769], ["O", 0.0491, 0.3064, 0.8989], ["O", 0.7519, 0.7511, 0.6999], ["Tb", 0.6641, 0.2019, 0.8421], ["Tb", 0.2759, 0.9392, 0.7939], ["O", 0.5114, 0.4789, 0.6574], ["Tb", 0.3273, 0.0531, 0.9384], ["O", 0.6158, 0.45, 0.7011], ["Tb", 0.4226, 0.3027, 0.8277], ["O", 0.6078, 0.4792, 0.7738], ["B", 0.0826, 0.8169, 0.7347], ["B", 0.2482, 0.2336, 0.6705], ["O", 0.1708, 0.0727, 0.913], ["Tb", 0.4304, 0.8793, 0.6768], ["Tb", 0.0424, 0.3767, 0.6796], ["O", 0.1239, 0.414, 0.8511], ["O", 0.1734, 0.8509, 0.9585], ["Tb", 0.7736, 0.9886, 0.8624], ["O", 0.8094, 0.6723, 0.6569], ["O", 0.5024, 0.0184, 0.9562], ["O", 0.4899, 0.537, 0.9638], ["O", 0.0694, 0.7417, 0.7097], ["O", 0.0037, 0.9865, 0.659], ["O", 0.4284, 0.8716, 0.7692], ["Tb", 0.2631, 0.6564, 0.7503], ["O", 0.8237, 0.9832, 0.9068], ["O", 0.7289, 0.1367, 0.7777], ["Tb", 0.8593, 0.0148, 0.6911], ["O", 0.3681, 0.6617, 0.96], ["O", 0.3379, 0.3272, 0.784], ["O", 0.3816, 0.2334, 0.9622], ["O", 0.0082, 0.2226, 0.7116], ["O", 0.1452, 0.6417, 0.9022], ["O", 0.9618, 0.4826, 0.838], ["Tb", 0.5898, 0.6041, 0.7359], ["Tb", 0.0158, 0.6854, 0.9321], ["O", 0.2278, 0.2076, 0.8463], ["O", 0.3049, 0.1666, 0.6541], ["O", 0.2386, 0.1983, 0.6994], ["O", 0.564, 0.1448, 0.7281], ["O", 0.649, 0.997, 0.6971], ["O", 0.0716, 0.2499, 0.7739], ["O", 0.6535, 0.366, 0.6567], ["O", 0.9784, 0.5174, 0.6577], ["O", 0.9502, 0.9492, 0.9599], ["O", 0.6996, 0.8196, 0.6554], ["B", 0.4939, 0.6631, 0.9601], ["O", 0.5286, 0.0638, 0.6518], ["Tb", 0.0185, 0.1357, 0.9327], ["Tb", 0.2, 0.6751, 0.856], ["Tb", 0.1644, 0.9633, 0.6837], ["O", 0.0624, 0.5009, 0.761], ["O", 0.6371, 0.7745, 0.7669], ["Tb", 0.8639, 0.5671, 0.6969], ["Tb", 0.162, 0.0118, 0.8693], ["B", 0.7605, 0.5564, 0.7748], ["O", 0.3496, 0.6535, 0.6613], ["B", 0.7474, 0.7425, 0.6702], ["O", 0.692, 0.3318, 0.9584], ["O", 0.8081, 0.6424, 0.7473], ["O", 0.358, 0.1052, 0.7518]]}, "structure_after_r2scan": {"lattice_angstrom": [[9.567, 5.524, 0.0], [-9.567, 5.524, 0.0], [0.0, 0.0, 45.482]], "sites_fractional": [["Ga", 0.9964, 0.5059, 0.6186], ["Ga", 0.1749, 0.8334, 0.6166], ["Ga", 0.9993, 0.9969, 0.6189], ["Ga", 0.1718, 0.3269, 0.6165], ["Ga", 0.3294, 0.6577, 0.6182], ["Ga", 0.3303, 0.164, 0.6146], ["Ga", 0.5018, 0.4967, 0.6173], ["Ga", 0.6694, 0.8313, 0.6157], ["Ga", 0.5045, 0.0123, 0.6135], ["Ga", 0.6644, 0.3378, 0.6157], ["Ga", 0.8322, 0.668, 0.6164], ["Ga", 0.8351, 0.1682, 0.6182], ["N", 0.1685, 0.6632, 0.6031], ["N", 0.3341, 0.002, 0.6006], ["N", 0.1615, 0.1605, 0.6015], ["N", 0.3358, 0.4978, 0.6036], ["N", 0.498, 0.8325, 0.6053], ["N", 0.4969, 0.3308, 0.6017], ["N", 0.6644, 0.6636, 0.6018], ["N", 0.8346, 0.0013, 0.6033], ["N", 0.6762, 0.177, 0.6017], ["N", 0.8317, 0.5026, 0.6024], ["N", 0.0033, 0.832, 0.6038], ["N", 0.0058, 0.3376, 0.6053], ["Ga", 0.1667, 0.6659, 0.5602], ["Ga", 0.3327, 0.0003, 0.5587], ["Ga", 0.1652, 0.1654, 0.5594], ["Ga", 0.3339, 0.4998, 0.5601], ["Ga", 0.4992, 0.8325, 0.5605], ["Ga", 0.4997, 0.3331, 0.5593], ["Ga", 0.6663, 0.6657, 0.5594], ["Ga", 0.8346, 0.0011, 0.5603], ["Ga", 0.6692, 0.1691, 0.5593], ["Ga", 0.8335, 0.5006, 0.5598], ["Ga", 0.0007, 0.8337, 0.5605], ["Ga", 0.0009, 0.3343, 0.5611], ["N", 0.0, 0.5, 0.5457], ["N", 0.1667, 0.8333, 0.5457], ["N", 0.0, 0.0, 0.5457], ["N", 0.1667, 0.3333, 0.5457], ["N", 0.3333, 0.6667, 0.5457], ["N", 0.3333, 0.1667, 0.5457], ["N", 0.5, 0.5, 0.5457], ["N", 0.6667, 0.8333, 0.5457], ["N", 0.5, 0.0, 0.5457], ["N", 0.6667, 0.3333, 0.5457], ["N", 0.8333, 0.6667, 0.5457], ["N", 0.8333, 0.1667, 0.5457], ["Ga", 0.0, 0.5, 0.5027], ["Ga", 0.1667, 0.8333, 0.5027], ["Ga", 0.0, 0.0, 0.5027], ["Ga", 0.1667, 0.3333, 0.5027], ["Ga", 0.3333, 0.6667, 0.5027], ["Ga", 0.3333, 0.1667, 0.5027], ["Ga", 0.5, 0.5, 0.5027], ["Ga", 0.6667, 0.8333, 0.5027], ["Ga", 0.5, 0.0, 0.5027], ["Ga", 0.6667, 0.3333, 0.5027], ["Ga", 0.8333, 0.6667, 0.5027], ["Ga", 0.8333, 0.1667, 0.5027], ["N", 0.1667, 0.6667, 0.4886], ["N", 0.3333, 1.0, 0.4886], ["N", 0.1667, 0.1667, 0.4886], ["N", 0.3333, 0.5, 0.4886], ["N", 0.5, 0.8333, 0.4886], ["N", 0.5, 0.3333, 0.4886], ["N", 0.6667, 0.6667, 0.4886], ["N", 0.8333, 1.0, 0.4886], ["N", 0.6667, 0.1667, 0.4886], ["N", 0.8333, 0.5, 0.4886], ["N", 0.0, 0.8333, 0.4886], ["N", 1.0, 0.3333, 0.4886], ["Ga", 0.1667, 0.6667, 0.4456], ["Ga", 0.3333, 1.0, 0.4456], ["Ga", 0.1667, 0.1667, 0.4456], ["Ga", 0.3333, 0.5, 0.4456], ["Ga", 0.5, 0.8333, 0.4456], ["Ga", 0.5, 0.3333, 0.4456], ["Ga", 0.6667, 0.6667, 0.4456], ["Ga", 0.8333, 1.0, 0.4456], ["Ga", 0.6667, 0.1667, 0.4456], ["Ga", 0.8333, 0.5, 0.4456], ["Ga", 0.0, 0.8333, 0.4456], ["Ga", 1.0, 0.3333, 0.4456], ["N", 0.0, 0.5, 0.4315], ["N", 0.1667, 0.8333, 0.4315], ["N", 0.0, 0.0, 0.4315], ["N", 0.1667, 0.3333, 0.4315], ["N", 0.3333, 0.6667, 0.4315], ["N", 0.3333, 0.1667, 0.4315], ["N", 0.5, 0.5, 0.4315], ["N", 0.6667, 0.8333, 0.4315], ["N", 0.5, 0.0, 0.4315], ["N", 0.6667, 0.3333, 0.4315], ["N", 0.8333, 0.6667, 0.4315], ["N", 0.8333, 0.1667, 0.4315], ["Ga", 0.0, 0.5, 0.3885], ["Ga", 0.1667, 0.8333, 0.3885], ["Ga", 0.0, 0.0, 0.3885], ["Ga", 0.1667, 0.3333, 0.3885], ["Ga", 0.3333, 0.6667, 0.3885], ["Ga", 0.3333, 0.1667, 0.3885], ["Ga", 0.5, 0.5, 0.3885], ["Ga", 0.6667, 0.8333, 0.3885], ["Ga", 0.5, 0.0, 0.3885], ["Ga", 0.6667, 0.3333, 0.3885], ["Ga", 0.8333, 0.6667, 0.3885], ["Ga", 0.8333, 0.1667, 0.3885], ["N", 0.1667, 0.6667, 0.3744], ["N", 0.3333, 1.0, 0.3744], ["N", 0.1667, 0.1667, 0.3744], ["N", 0.3333, 0.5, 0.3744], ["N", 0.5, 0.8333, 0.3744], ["N", 0.5, 0.3333, 0.3744], ["N", 0.6667, 0.6667, 0.3744], ["N", 0.8333, 1.0, 0.3744], ["N", 0.6667, 0.1667, 0.3744], ["N", 0.8333, 0.5, 0.3744], ["N", 0.0, 0.8333, 0.3744], ["N", 1.0, 0.3333, 0.3744], ["H", 0.3333, 1.0, 0.352], ["H", 0.1667, 0.1667, 0.352], ["H", 0.3333, 0.5, 0.352], ["H", 0.5, 0.8333, 0.352], ["H", 0.6667, 0.6667, 0.352], ["H", 0.6667, 0.1667, 0.352], ["H", 0.8333, 0.5, 0.352], ["H", 0.0, 0.8333, 0.352], ["H", 1.0, 0.3333, 0.352], ["Ga", 0.9999, 0.5005, 0.9994], ["Ga", 0.1684, 0.8373, 0.9995], ["Ga", 0.9907, 0.9878, 0.999], ["Ga", 0.1627, 0.3293, 0.9996], ["Ga", 0.3316, 0.6671, 0.0025], ["Ga", 0.3385, 0.1769, 0.0004], ["Ga", 0.4969, 0.5016, 0.0049], ["Ga", 0.6657, 0.8344, 0.0013], ["Ga", 0.5006, 0.0024, 0.997], ["Ga", 0.6741, 0.3308, 0.9989], ["Ga", 0.8275, 0.6604, 0.9982], ["Ga", 0.8353, 0.1672, 0.999], ["N", 0.1675, 0.6698, 0.0139], ["N", 0.3359, 0.0053, 0.0131], ["N", 0.1619, 0.1606, 0.013], ["N", 0.3271, 0.4973, 0.0157], ["N", 0.4986, 0.836, 0.0139], ["N", 0.5084, 0.3394, 0.0146], ["N", 0.6682, 0.669, 0.015], ["N", 0.831, 0.999, 0.0143], ["N", 0.6666, 0.1634, 0.0137], ["N", 0.8344, 0.4998, 0.0139], ["N", 0.9963, 0.8258, 0.0136], ["N", 0.9992, 0.3345, 0.0141], ["Ga", 0.1661, 0.667, 0.057], ["Ga", 0.3342, 0.0006, 0.0563], ["Ga", 0.1655, 0.1655, 0.0564], ["Ga", 0.3312, 0.499, 0.058], ["Ga", 0.5002, 0.835, 0.057], ["Ga", 0.5019, 0.3335, 0.0574], ["Ga", 0.6686, 0.6679, 0.0575], ["Ga", 0.8334, 0.0005, 0.057], ["Ga", 0.6666, 0.1659, 0.0564], ["Ga", 0.8334, 0.5001, 0.0566], ["Ga", 0.9992, 0.832, 0.0565], ["Ga", 0.9996, 0.3335, 0.0567], ["N", 0.0, 0.5, 0.0712], ["N", 0.1667, 0.8333, 0.0712], ["N", 0.0, 0.0, 0.0712], ["N", 0.1667, 0.3333, 0.0712], ["N", 0.3333, 0.6667, 0.0712], ["N", 0.3333, 0.1667, 0.0712], ["N", 0.5, 0.5, 0.0712], ["N", 0.6667, 0.8333, 0.0712], ["N", 0.5, 0.0, 0.0712], ["N", 0.6667, 0.3333, 0.0712], ["N", 0.8333, 0.6667, 0.0712], ["N", 0.8333, 0.1667, 0.0712], ["Ga", 0.0, 0.5, 0.1142], ["Ga", 0.1667, 0.8333, 0.1142], ["Ga", 0.0, 0.0, 0.1142], ["Ga", 0.1667, 0.3333, 0.1142], ["Ga", 0.3333, 0.6667, 0.1142], ["Ga", 0.3333, 0.1667, 0.1142], ["Ga", 0.5, 0.5, 0.1142], ["Ga", 0.6667, 0.8333, 0.1142], ["Ga", 0.5, 0.0, 0.1142], ["Ga", 0.6667, 0.3333, 0.1142], ["Ga", 0.8333, 0.6667, 0.1142], ["Ga", 0.8333, 0.1667, 0.1142], ["N", 0.1667, 0.6667, 0.1283], ["N", 0.3333, 1.0, 0.1283], ["N", 0.1667, 0.1667, 0.1283], ["N", 0.3333, 0.5, 0.1283], ["N", 0.5, 0.8333, 0.1283], ["N", 0.5, 0.3333, 0.1283], ["N", 0.6667, 0.6667, 0.1283], ["N", 0.8333, 1.0, 0.1283], ["N", 0.6667, 0.1667, 0.1283], ["N", 0.8333, 0.5, 0.1283], ["N", 0.0, 0.8333, 0.1283], ["N", 1.0, 0.3333, 0.1283], ["Ga", 0.1667, 0.6667, 0.1713], ["Ga", 0.3333, 1.0, 0.1713], ["Ga", 0.1667, 0.1667, 0.1713], ["Ga", 0.3333, 0.5, 0.1713], ["Ga", 0.5, 0.8333, 0.1713], ["Ga", 0.5, 0.3333, 0.1713], ["Ga", 0.6667, 0.6667, 0.1713], ["Ga", 0.8333, 1.0, 0.1713], ["Ga", 0.6667, 0.1667, 0.1713], ["Ga", 0.8333, 0.5, 0.1713], ["Ga", 0.0, 0.8333, 0.1713], ["Ga", 1.0, 0.3333, 0.1713], ["N", 0.0, 0.5, 0.1854], ["N", 0.1667, 0.8333, 0.1854], ["N", 0.0, 0.0, 0.1854], ["N", 0.1667, 0.3333, 0.1854], ["N", 0.3333, 0.6667, 0.1854], ["N", 0.3333, 0.1667, 0.1854], ["N", 0.5, 0.5, 0.1854], ["N", 0.6667, 0.8333, 0.1854], ["N", 0.5, 0.0, 0.1854], ["N", 0.6667, 0.3333, 0.1854], ["N", 0.8333, 0.6667, 0.1854], ["N", 0.8333, 0.1667, 0.1854], ["Ga", 0.0, 0.5, 0.2284], ["Ga", 0.1667, 0.8333, 0.2284], ["Ga", 0.0, 0.0, 0.2284], ["Ga", 0.1667, 0.3333, 0.2284], ["Ga", 0.3333, 0.6667, 0.2284], ["Ga", 0.3333, 0.1667, 0.2284], ["Ga", 0.5, 0.5, 0.2284], ["Ga", 0.6667, 0.8333, 0.2284], ["Ga", 0.5, 0.0, 0.2284], ["Ga", 0.6667, 0.3333, 0.2284], ["Ga", 0.8333, 0.6667, 0.2284], ["Ga", 0.8333, 0.1667, 0.2284], ["N", 0.1667, 0.6667, 0.2425], ["N", 0.3333, 1.0, 0.2425], ["N", 0.1667, 0.1667, 0.2425], ["N", 0.3333, 0.5, 0.2425], ["N", 0.5, 0.8333, 0.2425], ["N", 0.5, 0.3333, 0.2425], ["N", 0.6667, 0.6667, 0.2425], ["N", 0.8333, 1.0, 0.2425], ["N", 0.6667, 0.1667, 0.2425], ["N", 0.8333, 0.5, 0.2425], ["N", 0.0, 0.8333, 0.2425], ["N", 1.0, 0.3333, 0.2425], ["H", 0.3333, 1.0, 0.2649], ["H", 0.1667, 0.1667, 0.2649], ["H", 0.3333, 0.5, 0.2649], ["H", 0.5, 0.8333, 0.2649], ["H", 0.6667, 0.6667, 0.2649], ["H", 0.6667, 0.1667, 0.2649], ["H", 0.8333, 0.5, 0.2649], ["H", 0.0, 0.8333, 0.2649], ["H", 1.0, 0.3333, 0.2649], ["Tb", 0.4601, 0.7397, 0.8072], ["B", 0.131, 0.3782, 0.8811], ["O", 0.0895, 0.0092, 0.7884], ["O", 0.3454, 0.9564, 0.7097], ["O", 0.1902, 0.3068, 0.6577], ["O", 0.4141, 0.4955, 0.8194], ["Tb", 0.9108, 0.2685, 0.7501], ["O", 0.7987, 0.6306, 0.9571], ["O", 0.1032, 0.7769, 0.7613], ["O", 0.6644, 0.1262, 0.8777], ["O", 0.0436, 0.9224, 0.7306], ["O", 0.5248, 0.2319, 0.9108], ["Tb", 0.0346, 0.14, 0.8164], ["Tb", 0.1729, 0.4999, 0.9337], ["Tb", 0.6847, 0.1505, 0.9297], ["O", 0.2654, 0.4559, 0.8903], ["O", 0.3734, 0.0978, 0.8718], ["O", 0.219, 0.678, 0.8047], ["B", 0.4053, 0.0577, 0.7304], ["B", 0.3746, 0.4515, 0.7898], ["O", 0.0239, 0.5281, 0.9595], ["Tb", 0.6055, 0.9447, 0.7451], ["O", 0.8837, 0.2149, 0.838], ["Tb", 0.5384, 0.2781, 0.7673], ["O", 0.4624, 0.1504, 0.8076], ["O", 0.3609, 0.5405, 0.7708], ["Tb", 0.7741, 0.7897, 0.9274], ["Tb", 0.8489, 0.7372, 0.8481], ["B", 0.582, 0.428, 0.6716], ["O", 0.2262, 0.8487, 0.6549], ["Tb", 0.6673, 0.2008, 0.6856], ["O", 0.9381, 0.9605, 0.851], ["B", 0.7188, 0.0331, 0.801], ["O", 0.4394, 0.7077, 0.7094], ["O", 0.5965, 0.59, 0.907], ["O", 0.855, 0.3619, 0.7083], ["O", 0.3959, 0.724, 0.8547], ["O", 0.2154, 0.5182, 0.7067], ["O", 0.6119, 0.9823, 0.8217], ["Tb", 0.9799, 0.5864, 0.7945], ["O", 0.6116, 0.78, 0.9609], ["O", 0.9244, 0.7634, 0.8947], ["O", 0.569, 0.3233, 0.8615], ["O", 0.8298, 0.0025, 0.7405], ["B", 0.3292, 0.6115, 0.6918], ["O", 0.7597, 0.4309, 0.7792], ["O", 0.104, 0.8083, 0.8374], ["O", 0.8141, 0.657, 0.7998], ["O", 0.1496, 0.3224, 0.9596], ["O", 0.8112, 0.9863, 0.8024], ["Tb", 0.4739, 0.5872, 0.8693], ["B", 0.9632, 0.3548, 0.8427], ["O", 0.8424, 0.1604, 0.9592], ["Tb", 0.5766, 0.4214, 0.9394], ["O", 0.8409, 0.1776, 0.659], ["O", 0.6618, 0.7551, 0.8496], ["B", 0.4917, 0.2132, 0.8817], ["Tb", 0.1546, 0.161, 0.7472], ["Tb", 0.8617, 0.8586, 0.7684], ["O", 0.0275, 0.3028, 0.9001], ["O", 0.7498, 0.7544, 0.6998], ["Tb", 0.6662, 0.2101, 0.8362], ["Tb", 0.2566, 0.9262, 0.794], ["O", 0.5075, 0.4782, 0.6577], ["Tb", 0.327, 0.05, 0.9355], ["O", 0.6077, 0.4428, 0.7014], ["Tb", 0.3925, 0.2783, 0.8311], ["O", 0.5892, 0.497, 0.7723], ["B", 0.0644, 0.8086, 0.7349], ["B", 0.2465, 0.231, 0.6708], ["O", 0.1496, 0.058, 0.9153], ["Tb", 0.4257, 0.8698, 0.676], ["Tb", 0.0346, 0.3686, 0.6796], ["O", 0.1019, 0.4108, 0.8524], ["O", 0.1745, 0.854, 0.959], ["Tb", 0.7493, 0.9818, 0.8628], ["O", 0.8056, 0.6722, 0.6571], ["O", 0.501, 0.0161, 0.9562], ["O", 0.4839, 0.5309, 0.964], ["O", 0.0602, 0.7374, 0.7099], ["O", 0.9991, 0.9856, 0.6594], ["O", 0.4058, 0.8572, 0.7704], ["Tb", 0.2417, 0.6403, 0.7514], ["O", 0.7951, 0.9848, 0.909], ["O", 0.7199, 0.1264, 0.7805], ["Tb", 0.8492, 0.0102, 0.6918], ["O", 0.3613, 0.6555, 0.9604], ["O", 0.34, 0.314, 0.7827], ["O", 0.3789, 0.2257, 0.9614], ["O", 0.0077, 0.2168, 0.7129], ["O", 0.1314, 0.6393, 0.9026], ["O", 0.9185, 0.4464, 0.8364], ["Tb", 0.5785, 0.6094, 0.7327], ["Tb", 0.0097, 0.6902, 0.9331], ["O", 0.1961, 0.1903, 0.8492], ["O", 0.3036, 0.1638, 0.6546], ["O", 0.2391, 0.1977, 0.6998], ["O", 0.5504, 0.1446, 0.7307], ["O", 0.6381, 0.9939, 0.6984], ["O", 0.0635, 0.2511, 0.7755], ["O", 0.6523, 0.3673, 0.6568], ["O", 0.9744, 0.5152, 0.6582], ["O", 0.9358, 0.9414, 0.9605], ["O", 0.6917, 0.8172, 0.6556], ["B", 0.4871, 0.6564, 0.9602], ["O", 0.5231, 0.0595, 0.6519], ["Tb", 0.0065, 0.1321, 0.9333], ["Tb", 0.1788, 0.6612, 0.8556], ["Tb", 0.1591, 0.9591, 0.6841], ["O", 0.0329, 0.4896, 0.7605], ["O", 0.6197, 0.771, 0.7657], ["Tb", 0.8585, 0.5596, 0.6964], ["Tb", 0.1323, 0.9891, 0.8716], ["B", 0.7385, 0.5544, 0.7747], ["O", 0.3312, 0.639, 0.6614], ["B", 0.7442, 0.7431, 0.67], ["O", 0.6906, 0.3266, 0.9586], ["O", 0.7988, 0.6362, 0.7471], ["O", 0.3303, 0.0835, 0.751]]}, "definitions": "The barrier for holes is the channel's valence edge less the insulator's, and that for electrons is the insulator's conduction edge less the channel's. By our own rule, the glass's valence edge passes over one filled level for every 20 anions, which in oxides usually puts it 0.2 to 0.7 eV under the highest, and with nitrogen can put it further. Its conduction edge passes over up to as many empty levels that are spread over fewer than ten atoms.", "run_times": ["r²SCAN and HSE06 on the channel's crystal in our DFT code (4 atoms): 11 s on 16 vCPUs (Intel Xeon).", "melt, quench and vibrations of the glass with PET-MAD, 6 runs (100 atoms): 920 to 1,463 s each on 4 vCPUs (AMD EPYC, Intel Xeon).", "r²SCAN relaxation of the glass in our DFT code, 6 runs (100 atoms): 214 to 857 s each on 16 vCPUs (Intel Xeon).", "levels of the glass in our DFT code, once with HSE06 and twice with dielectric-dependent PBE0, 6 runs (100 atoms): 254 to 576 s each on 16 vCPUs (Intel Xeon).", "melt and quench of the insulator on the channel with PET-MAD, 10 runs (287 atoms): 824 to 1,952 s each on 16 vCPUs (AMD EPYC, Intel Xeon).", "r²SCAN relaxation of the stack in our DFT code, 10 runs (377 atoms): 427 to 1,241 s each on 16 vCPUs (Intel Xeon)."]}